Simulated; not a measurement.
{"formula": "Ba2ZrSeS3", "space_group": "Immm", "property": "orbital make-up of the electronic states", "method": {"name": "r²SCAN+rVV10, with Löwdin's projections of the states", "program": "our DFT code", "known_error": "In our tests on 61 crystals, our DFT code and VASP agreed within 0.05 eV on a centre and 1 point on a share nine times in ten, but another choice of orbitals often changes a share by 10 to 60% of itself, and typically moves a centre by 0.1 eV, or by 0.3 for an early metal's d and 0.7 for a metal's p."}, "notes": ["Our DFT code projects the states on free atoms' orbitals, made orthogonal by Löwdin's method, and our own script averages over energy, so counts and shares are approximate.", "A shell's centre is the mean energy of the middle 80% of its filled states, over all its element's atoms, and its marks are the means around their 10% and 90% points. Its count includes its share of the bonds, so a formally empty shell has one too.", "Energies are from the valence-band top, and states are counted down to −17 eV. A shell may have gaps between its marks, so its centre is a mean and needn't be a level. Weight in a distant band can pull a mark far out, and the centre too.", "The shares of the highest filled and the lowest empty state are means over any states that are degenerate with them. Those within 0.3 eV can differ, since a flatter band nearby can outweigh that state.", "The rest of the states lies in shells that aren't named, such as most elements' outer s, or in no orbital, as between the atoms. Most metals' empty p shells aren't projected on, so their neighbours' counts and shares take in part of that weight.", "The empty d shell of Ba is projected on for the shares, and not for the counts.", "The d shell of Ba is wide enough to take in part of the neighbours' states, so its weight in the filled states can be too high.", "These states are calculated without spin–orbit coupling, which would split Ba 5p and Se 4p."], "caution": "The crystal's structure or ground state is in some doubt; see the notes after the results.", "structure": {"cell": {"a": 4.966, "b": 5.158, "c": 15.77}, "sites": [["Ba", "4i", 0, 0, 0.3566], ["Zr", "2a", 0, 0, 0], ["Se", "2d", 0.5, 0, 0.5], ["S", "2b", 0, 0.5, 0.5], ["S", "4i", 0, 0, 0.1635]], "relaxed_in": "r²SCAN+rVV10", "starting_structure": "a calculated one from the Alexandria database"}, "values": {"filled_shells": {"Ba 5p": {"electrons_per_atom": 6.0, "centre_eV": -12.4, "lower_mark_eV": -12.9, "upper_mark_eV": -11.5}, "Zr 4d": {"electrons_per_atom": 2.7, "centre_eV": null, "lower_mark_eV": null, "upper_mark_eV": -1.6}, "Se 4p": {"electrons_per_atom": 4.9, "centre_eV": -2.26, "lower_mark_eV": -3.9, "upper_mark_eV": -0.5}, "S 3p": {"electrons_per_atom": 5.1, "centre_eV": -1.63, "lower_mark_eV": -3.3, "upper_mark_eV": -0.4}}, "shares_within_0.3_eV_of_the_valence_band_top_percent": {"S 3p": 74, "Se 4p": 18, "Ba 5d": 5, "Zr 4d": 1, "the rest": 3}, "shares_within_0.3_eV_of_the_conduction_band_bottom_percent": {"Zr 4d": 83, "Ba 5d": 7, "S 3p": 3, "Se 4p": 3, "the rest": 4}, "shares_of_the_highest_filled_state_percent": {"S 3p": 85, "Se 4p": 12, "Ba 5d": 2, "the rest": 1}, "shares_of_the_lowest_empty_state_percent": {"Zr 4d": 89, "Ba 5d": 7, "the rest": 4}}, "ground_state": {"method": "r²SCAN+rVV10", "program": "our DFT code", "energy_above_hull_meV_per_atom": 77, "magnetic_order": "none"}, "notes_on_the_results": {"notes": ["Part of Zr 4d lies far down, among the s bands, which pull its lower mark down to −10.3 eV, and can pull its centre too, which comes out at −3.41 eV, so neither is given as a value.", "The highest energy at which Ba 5p holds most of the states is −12.27 eV, with no empty range between that and the next filled states.", "The remaining notes are on the crystal's structure and ground state.", "At its size, the gap in r²SCAN+rVV10 is typically 20 to 40% too narrow, by our tests, and can be under half the real one."]}, "run_times": {"this_property": ["Our DFT code, r²SCAN+rVV10 single point with density of states, 2 runs (7 atoms, 6×6×6 k-mesh, 12×12×12 k-mesh for the density of states): 19 to 24 s each on 16 vCPUs (AMD EPYC).", "Of these, the runs added for the analysis of the shells (methods run: r²SCAN+rVV10) used 6.4 vCPU-minutes.", "Of these, the runs added for the analysis of the band edges (methods run: r²SCAN+rVV10) used 5.1 vCPU-minutes.", "A calculation may also rest on runs that weren't added for it."]}}